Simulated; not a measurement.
{"formula": "C13H16O4S", "space_group": "P2_1", "property": "effective masses", "method": {"name": "r²SCAN+rVV10 without spin–orbit coupling or phonons, as the bare bands' conductivity masses, averaged over each edge's carriers at 300 K", "program": "The DFT code and BoltzTraP2 26.3.1"}, "notes": ["A carrier's mass is the harmonic mean over directions.", "The distance to the next band is the least at one k-point, among the states within 0.1 eV of the edge.", "A density-of-states mass gives the effective density of states at 300 K, and can lie under the conductivity mass where a band isn't parabolic.", "Coordinates of k are in the reciprocal axes of the conventional cell.", "The remaining notes are on the crystal's structure and ground state.", "In a crystal of molecules, the gap in r²SCAN+rVV10 was typically 35 to 45% narrower than by G₀W₀ in our tests."], "caution": "The crystal's structure or ground state is in some doubt; see the notes after the results.", "structure": {"cell": {"a": 8.356, "b": 7.584, "c": 9.959, "beta": 101.47}, "sites": [["C", "2a", 0.0231, 0, 0.2753], ["C", "2a", 0.061, 0.5961, 0.8278], ["C", "2a", 0.1142, 0.8426, 0.254], ["C", "2a", 0.1366, 0.6887, 0.3551], ["C", "2a", 0.2759, 0.8072, 0.3498], ["C", "2a", 0.2631, 0.2968, 0.5694], ["C", "2a", 0.3068, 0.2568, 0.0656], ["C", "2a", 0.3581, 0.7781, 0.8534], ["C", "2a", 0.401, 0.3106, 0.9726], ["C", "2a", 0.4508, 0.7229, 0.7592], ["C", "2a", 0.3807, 0.2132, 0.1994], ["C", "2a", 0.4304, 0.8222, 0.9872], ["C", "2a", 0.5037, 0.6229, 0.3609], ["H", "2a", 0.0295, 0.0438, 0.3804], ["H", "2a", 0.1108, 0.806, 0.1482], ["H", "2a", 0.0801, 0.6974, 0.4435], ["H", "2a", 0.1347, 0.561, 0.3066], ["H", "2a", 0.0714, 0.561, 0.935], ["H", "2a", 0.1752, 0.2485, 0.0341], ["H", "2a", 0.1755, 0.3341, 0.4776], ["H", "2a", 0.2013, 0.2174, 0.6358], ["H", "2a", 0.3137, 0.9007, 0.4327], ["H", "2a", 0.3437, 0.3456, 0.8687], ["H", "2a", 0.3929, 0.6953, 0.654], ["H", "2a", 0.3133, 0.4155, 0.6248], ["H", "2a", 0.4329, 0.523, 0.403], ["H", "2a", 0.3081, 0.1735, 0.2729], ["H", "2a", 0.3571, 0.8668, 0.0584], ["H", "2a", 0.5709, 0.5647, 0.2883], ["O", "2a", 0.1097, 0.8395, 0.6555], ["O", "2a", 0.0894, 0.9228, 0.8942], ["O", "2a", 0.3996, 0.7488, 0.2847], ["O", "2a", 0.3882, 0.196, 0.5273], ["S", "2a", 0.1445, 0.8006, 0.801]], "relaxed_in": "r²SCAN+rVV10", "starting_structure": "a measured one from the Crystallography Open Database"}, "values": {"electron_mass_mₑ": 6.3, "electron_masses_by_direction_mₑ": {"at 18° from the normal to the bc plane": 3.6, "along b": 8.3, "at 18° from c": 13}, "electron_density_of_states_mass_mₑ": 5.2, "effective_density_of_conduction_states_at_300_K_per_cm3": 3e+20, "conduction_bottom_at": "zone-boundary point k = (0, 0, 0.5)", "distance_to_the_next_conduction_band_eV": 0.0, "hole_mass_mₑ": 13, "hole_masses_by_direction_mₑ": {"at 9° from [101]": 9.5, "along b": 13, "along [10−1]": 20}, "hole_density_of_states_mass_mₑ": 10, "effective_density_of_valence_states_at_300_K_per_cm3": 7.9e+20, "valence_top_at": "Γ", "distance_to_the_next_valence_band_eV": 0.0}, "ground_state": {"method": "r²SCAN+rVV10", "program": "dft", "energy_above_hull_meV_per_atom": 256, "magnetic_order": "none"}, "notes_on_the_results": {"notes": ["The remaining notes are on the crystal's structure and ground state.", "The crystal's relaxation moved far from the starting structure.", "Its volume ends 10% smaller and its cell's b ends 8% shorter than in the measured structure from which it began. The calculation leaves out thermal and zero-point expansion."], "on_the_method": {"known_error": "We have no test on crystals of molecules or on bands as narrow as its electrons' and holes', whose masses depend strongly on the functional, and whose real carriers often hop as small polarons."}}, "run_times": {"this_property": ["r²SCAN+rVV10 single point with band energies, 5 runs (68 atoms, 18 k-points): from 22 s (bands at 32 k-points) to 2.2 min (bands at 320 k-points) on 16 vCPUs (AMD EPYC), summing to 5.8 min.", "BoltzTraP2, band interpolation and Boltzmann transport (68 atoms, 6 bands, 277 irreducible k-points): 3 s on 4 vCPUs (Intel Xeon).", "Together these used 93 vCPU-minutes."]}}